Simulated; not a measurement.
{"formula": "Co2AuS4", "space_group": "Fd-3m", "property": "electric field gradients and quadrupole couplings", "method": {"name": "r²SCAN", "program": "dft", "known_error": "In our tests on 74 crystals, 83 quadrupole couplings of various elements lay typically 10% from the measured ones, and within 25% four times in five, though small ones can be far off."}, "notes": ["The gradients are for atoms at rest. Vzz is the tensor's principal value of largest size. A coupling is the size of eQVzz/h, for the isotope's tabulated quadrupole moment Q (Stone, IAEA, INDC(NDS)-0833, 2021).", "Spin–orbit coupling is left out, which can move the gradients at and beside Au. In our tests it moved some heavy elements' by next to nothing, and Bi's in Bi₂Se₃ by over half."], "caution": "Some of these results are doubtful; see the notes after them.", "values": {"sites": {"Co": {"Vzz_1e21_V_per_m2": -1.26, "asymmetry": 0.0, "Vzz_axis": "along ⟨111⟩", "isotope": "59Co", "quadrupole_coupling_size_MHz": 12.8, "highest_NQR_line_MHz": 2.74}, "Au": {"Vzz_1e21_V_per_m2": 0.0}, "S": {"Vzz_1e21_V_per_m2": 4.19, "asymmetry": 0.0, "isotope": "33S", "quadrupole_coupling_size_MHz": 7.04, "highest_NQR_line_MHz": 3.52}}}, "structure": {"origin_choice": 2, "cell": {"a": 9.663}, "sites": [["Co", "16c", 0, 0, 0], ["Au", "8b", 0.375, 0.375, 0.375], ["S", "32e", 0.2323, 0.2323, 0.2323]], "relaxed_in": "r²SCAN", "starting_structure": "a guess, made by putting other elements into another crystal's structure, and relaxing or resizing it with learned potentials"}, "ground_state": {"method": "r²SCAN", "program": "dft", "energy_above_hull_meV_per_atom": 66, "magnetic_order": "none"}, "notes_on_the_results": {"notes": ["Among the atoms of Co, Vzz lies along 4 different directions.", "By Löwdin's projections, Co's d orbitals hold 7.77 electrons, and dxy + dx²−y² − (dxz + dyz)/2 − dz² is +0.03, with z along the axis of Vzz. These counts move charge from anions to cations, so they compare only between sites with like neighbours, and to about 0.03 electron. A positive imbalance makes Vzz more positive, but uneven p orbitals, which aren't counted, often outweigh it.", "At S, a coarser mesh of k-points may change the gradient by up to a quarter, or by 0.04 × 10²¹ V/m² where it is small."]}, "run_times": {"this_property": ["r²SCAN single point with electric field gradients, 2 runs (14 atoms): 10 s (432 k-points) and 21 s (1,024 k-points) on 4 vCPUs (AMD EPYC).", "r²SCAN single point (14 atoms, 432 k-points): 14 s on 4 vCPUs (AMD EPYC).", "Together these used 3.0 vCPU-minutes."]}}